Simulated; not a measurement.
{"formula": "Li2HfO3", "space_group": "C2/c", "property": "point defect", "of": {"defect": "interstitial H"}, "method": {"name": "r²SCAN supercell at one k-point, searched from several starting structures in PBEsol, corrected for its size, and set against HSE06's band edges", "program": "VASP 6.6.1, with our DFT code for the band edges and the permittivity, and pydefect 0.10.1 for the correction", "known_error": "Hydrogen's levels were 0.07 eV from measured ones on average in eight semiconductors, though in wide gaps it came out deep where a shallow state is also seen; formation energies were 0.5 eV off for Schottky and Frenkel pairs, nearly all in halides, and a like calculation of neutral oxygen vacancies was 0.8 eV off."}, "notes": ["Charges from +1 to −1 were calculated, in a supercell of 96 atoms whose images lie 10.7 Å apart. There, at one mean-value k-point, away from Γ, VASP relaxed twelve defect structures with PBEsol, and then, with r²SCAN, the best at each charge that the defect held. A relaxation stops, often at its first step in the second functional, once it is predicted to gain under 4 meV more in the first or 8 meV in the second, and that gain is counted. One that runs out of steps may have up to 50 meV left. The size correction (after Kumagai and Oba) uses a static permittivity of 19 to 47 by axis.", "Only its likeliest places were calculated, so a lower one may have been missed. Only the nearest neighbours are listed, so longer bonds may be left out. HSE06 often makes so wide a gap too narrow, by a few tenths of an eV or, in the widest, by over 2 eV, so levels may lie further from one edge or both than is given, and one just inside the true gap may be missed. The edges' error also passes into the formation energies of charged states, and of those with a shallow or localised carrier.", "The remaining notes are on the crystal's structure and ground state.", "The gap in r²SCAN is typically 20 to 30% too narrow, by our tests."], "caution": "Some of these results are doubtful; see the notes after them.", "structure": {"cell": {"a": 5.363, "b": 8.967, "c": 5.359, "beta": 112.29}, "sites": [["Li", "4e", 0, 0.2407, 0.25], ["Li", "4e", 0, 0.9249, 0.25], ["Hf", "4e", 0, 0.5913, 0.25], ["O", "4c", 0.25, 0.25, 0], ["O", "8f", 0.2298, 0.4243, 0.5135]], "relaxed_in": "r²SCAN", "starting_structure": "a calculated one from the Materials Cloud three-dimensional crystals database, as copied in the data set Massive Atomic Diversity"}, "values": {"host_band_gap_eV": 6.02, "stable_charges": [1, -1], "transition_levels": [{"charges": "+1/-1", "above_valence_band_eV": 4.5, "below_conduction_band_eV": 1.51}], "formation_energy_with_fermi_level_at_valence_band_top_eV": {"+1": -2.08, "-1": 6.92}, "formation_energy_with_fermi_level_in_mid_gap_eV": 0.92, "growth_for_these_energies": {"favours_the_defect": "most", "chemical_potentials_from_elements_at_0_K_eV": {"H": -0.71}, "in_equilibrium_with": ["H₂ gas at 1000 K and 1 bar"]}}, "ground_state": {"method": "r²SCAN", "program": "our DFT code", "energy_above_hull_meV_per_atom": 0, "magnetic_order": "none"}, "notes_on_the_results": {"notes": ["Aligned by the mean electrostatic potential, HSE06's valence-band top lies 0.75 eV below r²SCAN's, and its conduction-band bottom 0.30 eV above r²SCAN's, whose gap is 4.97 eV with the supercell's settings. These values leave out spin–orbit coupling, which narrows the ground state's gap by 0.02 eV. Unless it is said below, a deep level stays put while those edges move, so its depth changes by that edge's shift.", "The level (+1/−1) takes more than one electron at once (negative U), and there the charge 0 lies 0.90 eV higher with its electron self-trapped (and its self-interaction taken out).", "At a charge of +1, it has 1 O at 0.96 Å. At a charge of −1, it has 3 Li at 1.82 to 1.93 Å, 1 Hf at 1.85 Å and 2 O at 2.09 to 2.22 Å.", "These further numbers aren't settled. The distortion that traps the electron costs 1.34 eV, so that its light would peak at 4.05 eV.", "With the Fermi level at the valence-band top, the formation energy is 3.31 eV at a charge of 0. By these runs that charge is never stable.", "H₂ is taken as no richer than at 1000 K and 1 bar, and all else is at 0 K. Steam and hydrogen's other gaseous compounds are counted only as solids at 0 K, so in a crystal that hydrogen reduces easily the true formation energy is higher. With the Fermi level less than 2.08 eV above the valence-band top its energy is below zero, so it would form until it had pushed the Fermi level back."]}, "run_times": {"this_property": ["Our DFT code, r²SCAN single point (12 atoms, 84 k-points): 6 s on 4 vCPUs (Intel Xeon 6975P-C).", "Our DFT code, HSE06 single point with band energies (12 atoms, 60 k-points, bands at 3 k-points): 42 s on 16 vCPUs (Intel Xeon).", "Our DFT code, r²SCAN single point with band energies (12 atoms, 180 k-points, bands at 4 k-points): 26 s on 4 vCPUs (Intel Xeon 6975P-C).", "Our DFT code, r²SCAN DFPT Γ-point phonons, permittivity and Born charges with their ground state (12 atoms, 84 k-points, further k-points of its own for the field's response): 33 s on 4 vCPUs (AMD EPYC 9R45).", "pydefect, finite-size charge corrections, 20 runs: 2 to 6 s each on 4 vCPUs, summing to 56 s.", "Its runs, timed or not, include those on the perfect crystal, and any on an element, but not those behind its hull of competing phases."]}}